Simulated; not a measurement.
{"formula": "Ba2Ca(BO3)2", "space_group": "C2/m", "property": "point defect", "of": {"defect": "interstitial H"}, "method": {"name": "HSE06 supercell at one k-point, with the atoms held where r²SCAN left them after a search in PBEsol, and corrected for its size", "program": "VASP 6.6.1, with our DFT code for the band gap and the permittivities, and pydefect 0.10.1 for the correction", "known_error": "Hydrogen's levels were 0.09 eV from measured ones on average in eight semiconductors, though in wide gaps it came out deep where a shallow state is also seen."}, "notes": ["Charges from +1 to −1 were calculated, in a supercell of 66 atoms whose images lie 9.7 Å apart. There, at one mean-value k-point, away from Γ, VASP relaxed eleven defect structures with PBEsol, and then, with r²SCAN, the best at each charge that the defect held. A relaxation stops, often at its first step in the second functional, once it is predicted to gain under 4 meV more in the first or 8 meV in the second, and that gain is counted. One that runs out of steps may have up to 50 meV left. The size correction (after Kumagai and Oba) uses a static permittivity of 10.9 to 13.0 by axis.", "Only its likeliest places were calculated, so a lower one may have been missed. Only the nearest neighbours are listed, so longer bonds may be left out.", "The remaining notes are on the crystal's structure and ground state.", "The gap in r²SCAN is typically 20 to 30% too narrow, by our tests."], "caution": "Some of these results are doubtful; see the notes after them.", "structure": {"cell": {"a": 9.674, "b": 5.446, "c": 6.64, "beta": 119.52}, "sites": [["Ba", "4i", 0.2115, 0, 0.6843], ["Ca", "2a", 0, 0, 0], ["B", "4i", 0.4371, 0, 0.2449], ["O", "4i", 0.2771, 0, 0.1763], ["O", "8j", 0.0176, 0.2805, 0.2733]], "relaxed_in": "r²SCAN", "starting_structure": "a measured one from the Crystallography Open Database"}, "values": {"host_band_gap_eV": 5.9, "stable_charges": [1, -1], "transition_levels": [{"charges": "+1/-1", "above_valence_band_eV": 3.6, "below_conduction_band_eV": 2.3}]}, "ground_state": {"method": "r²SCAN", "program": "our DFT code", "energy_above_hull_meV_per_atom": 0, "magnetic_order": "none"}, "notes_on_the_results": {"notes": ["VASP then ran HSE06 on three of the defect's structures and on the perfect cell, with the atoms held. Those are the states that were stable in r²SCAN or might become so, and the hybrid hasn't tested any other charge. The valence-band top is the perfect cell's highest level, moved by r²SCAN's step from its k-point to the true top, and the gap of 5.9 eV is HSE06's by our DFT code.", "As the Fermi level rises through the gap, the defect's charge goes from +1 to −1. (+1/−1) lies 3.60 eV above the valence-band top and 2.30 eV below the conduction-band bottom. It takes more than one electron at once (negative U), and there the charge 0 lies 1.39 eV higher.", "Counting from the valence-band top, the study from r²SCAN's energies, in the same gap, has (+1/−1) at 3.50 eV.", "At a charge of +1, it has 1 O at 1.00 Å. At a charge of −1, it has 1 B at 1.35 Å.", "HSE06 often makes so wide a gap too narrow, by a few tenths of an eV or, in the widest, by over 2 eV, so levels may lie further from one edge or both than is given, and one just inside the true gap may be missed."]}, "run_times": {"this_property": ["Our DFT code, r²SCAN single point (11 atoms, 60 k-points): 13 s on 4 vCPUs (AMD EPYC).", "Our DFT code, HSE06 single point (11 atoms, 36 k-points): 19 s on 16 vCPUs (AMD EPYC).", "Our DFT code, r²SCAN single point with band energies (11 atoms, 135 k-points, bands at 4 k-points): 17 s on 4 vCPUs (AMD EPYC).", "Our DFT code, r²SCAN DFPT Γ-point phonons, permittivity and Born charges with their ground state (11 atoms, 60 k-points, further k-points of its own for the field's response): 18 s on 16 vCPUs (AMD EPYC).", "pydefect, finite-size charge corrections, 13 runs: 2 to 3 s each on 4 vCPUs (AMD EPYC), summing to 36 s.", "Its runs, timed or not, include those on the perfect crystal, and the semilocal search for the defect's structures."]}}